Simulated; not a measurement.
{"formula": "HfNiIrPt", "space_group": "Pmmm", "property": "relaxed structure and formation energy", "method": {"name": "r²SCAN", "program": "dft", "known_error": "On magnetic metals in our tests, it missed measured formation enthalpies by 0.08 eV per atom and volumes by 2% on average. Its competing phases and elements may have used any of our builds. Put on one zero, their energies agreed within 0.13 meV per atom in nine of ten, but about one magnetic run in fifty ended in another state."}, "notes": ["A learned potential took the relaxation's first steps, and DFT finished it. No distortion of lower symmetry was looked for, except any that an order of spins or orbitals brings, so the crystal may be unstable against one.", "The values with spin–orbit coupling rest on a further run, with no atom moved and the spins started along c. All the others leave it out.", "The hull is built from a list of measured and predicted phases of these elements, in the same method. Most of those were relaxed by a learned potential and then loosely by DFT, which in a few left the potential's cell as it was.", "In our tests the cohesive energies of 22 transition metals missed by 0.4 eV per atom on average, and a compound carries its elements' errors in proportion.", "The states at the Fermi level are averaged over about 0.1 eV.", "The formation energy is relative to hcp Hf, ferromagnetic fcc Ni, fcc Ir and fcc Pt.", "Our list of phases has no other structure of this formula, so none was compared.", "r²SCAN can give a metal moments that are too large, or that the real one lacks, and can choose the wrong order."], "values": {"formation_energy_eV_per_atom": -0.849, "energy_above_hull_meV_per_atom": 5, "cohesive_energy_eV_per_atom": 6.8, "band_gap_eV": 0.0, "states_at_fermi_level_per_eV_per_atom": 0.38, "unenhanced_sommerfeld_coefficient_mJ_per_K2_per_mol_of_atoms": 0.89, "density_g_per_cm3": 17.51, "volume_Å3_per_atom": 14.8, "magnetic_order": "ferromagnetic", "kind_of_order_is_decided_in_this_method": true, "net_moment_μB_per_formula_unit": 0.67, "formation_energy_with_spin_orbit_eV_per_atom": -0.841, "band_gap_with_spin_orbit_eV": 0.0, "states_at_fermi_level_with_spin_orbit_per_eV_per_atom": 0.37, "dimensions_of_bonding": 3, "is_polar": false, "nearest_neighbours_Å": {"Hf–Ir": 2.72, "Ni–Pt": 2.72}, "neighbours": {"Hf": "4 Ir at 2.72 Å, 4 Pt at 2.76 Å and 4 Ni at 2.79 Å [cuboctahedron]", "Ni": "4 Pt at 2.72 Å, 4 Ir at 2.76 Å and 4 Hf at 2.79 Å [cuboctahedron]", "Ir": "4 Hf at 2.72 Å, 4 Ni at 2.76 Å and 4 Pt at 2.79 Å [cuboctahedron]", "Pt": "4 Ni at 2.72 Å, 4 Hf at 2.76 Å and 4 Ir at 2.79 Å [cuboctahedron]"}, "shortest_distances_of_other_pairs_Å": {"Hf–Hf": 3.81, "Ni–Ni": 3.81, "Ir–Ir": 3.81, "Pt–Pt": 3.81}, "lowest_mixture_of_other_formulas": [{"formula": "Hf2Ir5Pt", "space_group": "Pbam", "share_of_atoms": 0.4, "formation_energy_eV_per_atom": -0.904, "structure_is_by_analogy": true}, {"formula": "HfNi2Pt", "space_group": "Cmcm", "share_of_atoms": 0.4, "formation_energy_eV_per_atom": -0.748, "structure_is_by_analogy": true}, {"formula": "HfNiPt2", "space_group": "P4/mmm", "share_of_atoms": 0.2, "formation_energy_eV_per_atom": -0.962, "structure_is_from": "OQMD"}], "energy_above_that_mixture_meV_per_atom": 5}, "structure": {"cell": {"a": 3.811, "b": 3.881, "c": 4.004}, "sites": [["Hf", "1a", 0, 0, 0], ["Ni", "1g", 0, 0.5, 0.5], ["Ir", "1f", 0.5, 0.5, 0], ["Pt", "1d", 0.5, 0, 0.5]], "relaxed_in": "r²SCAN", "before_relaxation": {"source": "a calculated one from the Alexandria database", "space_group": "Pmmm", "cell": {"a": 3.85, "b": 3.914, "c": 4.007}, "sites": [["Hf", "1a", 0, 0, 0], ["Ni", "1g", 0, 0.5, 0.5], ["Ir", "1f", 0.5, 0.5, 0], ["Pt", "1d", 0.5, 0, 0.5]]}}, "notes_on_the_results": {"notes": ["The relaxed crystal is itself among the listed phases, one from Alexandria."]}, "run_times": {"relaxation_and_ground_state": ["The learned potential PET-OMat, first guess at the structure, which DFT may not use (4 atoms): 7 s on 4 vCPUs (Intel Xeon).", "r²SCAN single point, 14 runs: from 7 s (4 atoms, 150 k-points, spin-polarised) to 35 s (8 atoms, 320 k-points, spin-polarised, light settings) on 4 vCPUs (AMD EPYC), summing to 3.9 min.", "r²SCAN single point, 2 runs (spin-polarised): 16 s (16 atoms, 140 k-points, light settings) and 45 s (8 atoms, 12×12×12 k-mesh) on 16 vCPUs (AMD EPYC).", "r²SCAN relaxation, 4 runs (spin-polarised): from 10 s (4 atoms, 640 k-points, 4 steps) to 43 s (8 atoms, 12×12×12 k-mesh, 4 steps) on 16 vCPUs (AMD EPYC), summing to 1.8 min.", "r²SCAN single point, 2 runs (8 atoms, spin-polarised, light settings): 52 s (294 k-points) and 72 s (320 k-points) on 4 vCPUs (AMD EPYC).", "r²SCAN single point with band energies (4 atoms, 3,456 k-points, bands at 576 k-points, spin-polarised): 25 s on 16 vCPUs (AMD EPYC).", "r²SCAN single point with density of states (4 atoms, 2,662 k-points, spin-polarised): 23 s on 16 vCPUs (AMD EPYC).", "r²SCAN+SOC single point with density of states (4 atoms, 2,662 k-points): 52 s on 16 vCPUs (AMD EPYC).", "Together these used 95 vCPU-minutes."]}}